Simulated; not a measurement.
{"property": "hyperfine couplings of a paramagnetic defect, as ESR and ENDOR would see them", "host": "Hf₀.₅Zr₀.₅O₂ in hafnia's polar orthorhombic form, with Hf and Zr in alternate (001) planes", "formula": "HfZrO4", "defect": "N on a site of O next to Sr on a site of Hf", "symbol": "N_O–Sr_Hf", "charge": 0, "spin_S": "1/2", "lies_on": "site 2 of O's 4 kinds (2 Hf and 1 Zr at a mean 2.11 Å in the crystal)", "method": "Every coupling is calculated by DFT, and not measured, in the plane-wave PAW program VASP 6.6.1 (a patched build), with the tensors as in Szász, Hornos, Marsman and Gali (Phys. Rev. B 88, 075202). Each is under its method's name: the screened hybrid HSE06; DD-PBE0, an unscreened hybrid with a share of 1/ε∞ = 0.205 of exact exchange (with ε∞ from r²SCAN in our DFT code); the meta-GGA r²SCAN; or the GGA PBEsol. With less exact exchange a trapped carrier tends to spread further. The cell has 144 sites, on r²SCAN's lattice from our DFT code, with the Γ point alone, a cutoff of 400 eV and the PAW files Hf_sv, N, O, Sr_sv_GW and Zr_sv_GW. The starting structure and the spin came from an earlier search over sites, shapes and spins, in r²SCAN and HSE06 in our DFT code. HSE06 relaxed it at that spin, aiming at forces under 0.05 eV/Å. Each method was then made self-consistent at that one structure and spin, from HSE06's orbitals. The contact term includes VASP's perturbative term for the core's polarisation at N and O, which VASP finds with a GGA's potential in every method. It leaves out the frozen core's polarisation at Hf, Sr and Zr. No quadrupole coupling is given for Hf, as the field gradient there depends too much on the PAW file or on spin–orbit coupling. The calculation is scalar-relativistic, with no spin–orbit coupling, and so has no g shift and no orbital term. It has no vibrations either. Nuclear spins, moments and abundances are from EasySpin's table, after Stone (IAEA INDC(NDS)-0658 and 0650).", "lab_check": "For nuclei other than transition-metal guests' own, the method passed its check against 73 measured couplings of 45 centres: HSE06's median error in a coupling's size was 7%, with 65 within 30%. DD-PBE0's was 7%, r²SCAN's 10% and PBEsol's 19%. HSE06's median error in 16 measured quadrupole couplings' sizes was 8%, and 58 of 71 centres had the point group of their source's model. Signs weren't checked, and many of the measured values were read from abstracts or from others' tables. Another 8 measured centres have no finished calculation.", "known_error": "In tests in HSE06 on a few centres, the largest coupling of the atom with the most spin changed by up to 7% in a cell twice as large (5 centres, in SiC, AlN, Si₃N₄ and HfO₂), by up to 3% with a higher cutoff and finer grids (9 centres), and by under 1% when relaxed further (10). In the first two of those tests, weaker couplings changed by up to 11% and 6%. All of those were at the Γ point. For five more centres in smaller cells of InGaZnO₄, In₂O₃ and ZnO, three of them at a mean-value point, the higher cutoff and finer grids changed none by over 4%. In narrower gaps the spin reaches further, and the errors are larger: for Se⁺ in Si, in PBEsol, 512 sites on a mesh changed the nearest Si's coupling by about 20%, and a weaker one by over a factor of two. Each PAW file was tested on a few small radicals or free ions, against all-electron X2C in PySCF in the same functional, with the coupling's operator by our own code. Each isotope below has VASP's error in a for the worst test with s-like spin, and for the worst with pure p or d spin, whose a comes from polarisation alone, where there was such a test. Those errors are percentages of the all-electron HSE06 value, and a positive one lies on the side away from zero. With p or d spin, much of r²SCAN's and PBEsol's difference from HSE06 in a is this error in the core's treatment, so b and the atoms' spins compare the functionals more fairly. The field gradients weren't tested in that way. Quadrupole couplings of B, Zn, Ga, Ge and In may be somewhat off. Searching 61 defects again, with three times the random moves, found a lower state at 7 of their 183 stable charges (4%).", "definitions": "Couplings are for H = S·A·I, with the state's whole spin S, and include the sign of the isotope's magnetic moment. The isotropic part a is the contact term. The axial part b is half of the dipolar principal value of largest size, so an axial tensor has a + 2b along its axis and a − b across it. At g = 2, 28.0 MHz splits a line by 1 mT. Vzz is the electric field gradient's principal value of largest size, and η is |Vxx − Vyy|/|Vzz|. In the methods other than HSE06, b and Vzz are from the principal values whose axes lie nearest to HSE06's. An atom's spin is the net spin, in electrons, of all the space that is nearer to it than to any other atom, so a vacancy's is shared among its neighbours. The parts by angular momentum are those within its PAW sphere, which misses much of a diffuse orbital and can take in some of a neighbour's. Places are in Å from the defect's middle. They and the axes are in the Cartesian frame of the primitive cell below. A small v is a vacancy.", "notes": ["A small a of Zr is rough, and wasn't used in finding the point group. The couplings were calculated with VASP's fine grid doubled. "], "structure_in_HSE06": {"in_words": "One N lies 0.95 Å from a 3-fold site of O, with 1 O at 1.38 Å, 1 Hf at 2.17 Å, 1 Zr at 2.19 Å and 1 Sr at 2.70 Å. One Sr lies on a 7-fold site of Hf, with 7 O at 2.34 to 2.93 Å and 1 N at 2.70 Å. Those two atoms are 2.70 Å apart. Of the host's other atoms, these have drawn together: Hf–O from 3.28 to 2.28 Å.", "atoms_as_element_x_y_z_spin": ["N -0.56 1.15 -0.43 0.75", "Sr 0.56 -1.15 0.43 0.00", "O -0.77 2.46 -0.82 0.15", "Hf -2.34 1.11 0.82 0.00", "Zr 0.51 1.37 -2.32 -0.01", "O -0.80 -2.47 1.79 0.00", "O 2.55 -0.21 -0.46 0.00", "O 1.33 -0.29 2.55 0.00", "O -0.98 -2.48 -0.93 0.00", "O 1.89 -2.83 -0.89 0.00", "O 2.00 -2.77 1.78 0.00", "O -0.75 2.68 1.71 0.02", "O 1.76 2.36 -0.86 0.01", "O -1.31 0.31 -2.86 0.03", "O -2.76 -0.45 -0.35 0.02", "O -1.27 0.20 2.27 0.01"]}, "spin_on_all_atoms_by_element": {"HSE06": {"Hf": 0.01, "N": 0.75, "O": 0.25, "Sr": 0.0, "Zr": 0.0}, "DD-PBE0": {"Hf": 0.01, "N": 0.74, "O": 0.26, "Sr": 0.0, "Zr": 0.0}, "r²SCAN": {"Hf": 0.01, "N": 0.73, "O": 0.26, "Sr": 0.0, "Zr": 0.0}, "PBEsol": {"Hf": 0.01, "N": 0.67, "O": 0.31, "Sr": 0.0, "Zr": 0.0}}, "isotopes": {"¹⁴N": {"I": "1", "γ/2π_MHz/T": 3.078, "Q_barn": 0.02044, "natural_abundance_percent": 99.632, "tests_on_radicals": {"with s-like spin": {"all_electron_a_in_HSE06_MHz": 127, "VASP's_error_percent": {"HSE06": 2, "r²SCAN": 13, "PBEsol": 5}}, "with pure p spin": {"all_electron_a_in_HSE06_MHz": 26.2, "VASP's_error_percent": {"HSE06": 6, "r²SCAN": 67, "PBEsol": 22}}, "VASP's_error_in_b_in_HSE06_percent": 3}}, "⁸⁷Sr": {"I": "9/2", "γ/2π_MHz/T": -1.851, "Q_barn": 0.305, "natural_abundance_percent": 7.0, "tests_on_radicals": {"with s-like spin": {"all_electron_a_in_HSE06_MHz": -405, "VASP's_error_percent": {"HSE06": -2, "r²SCAN": 24, "PBEsol": -1}}, "VASP's_error_in_b_in_HSE06_percent": 8}}, "¹⁷O": {"I": "5/2", "γ/2π_MHz/T": -5.774, "Q_barn": -0.0256, "natural_abundance_percent": 0.038, "tests_on_radicals": {"with s-like spin": {"all_electron_a_in_HSE06_MHz": -275, "VASP's_error_percent": {"HSE06": 3, "r²SCAN": 15, "PBEsol": 6}}, "with pure p spin": {"all_electron_a_in_HSE06_MHz": -58.8, "VASP's_error_percent": {"HSE06": 5, "r²SCAN": 69, "PBEsol": 19}}, "VASP's_error_in_b_in_HSE06_percent": 2}}, "¹⁷⁷Hf": {"I": "7/2", "γ/2π_MHz/T": 1.728, "Q_barn": 3.37, "natural_abundance_percent": 18.6, "tests_on_radicals": {"with pure d spin": "none", "with s-like spin": {"all_electron_a_in_HSE06_MHz": 511, "VASP's_error_percent": {"HSE06": 10, "r²SCAN": 10, "PBEsol": 12}}, "VASP's_error_in_b_in_HSE06_percent": -7}}, "⁹¹Zr": {"I": "5/2", "γ/2π_MHz/T": -3.975, "Q_barn": -0.176, "natural_abundance_percent": 11.22, "tests_on_radicals": {"with pure d spin": {"all_electron_a_in_HSE06_MHz": 241, "VASP's_error_percent": {"HSE06": 16, "r²SCAN": 58}}, "with s-like spin": {"all_electron_a_in_HSE06_MHz": -255, "VASP's_error_percent": {"HSE06": -12, "r²SCAN": -9, "PBEsol": -10}}, "VASP's_error_in_b_in_HSE06_percent": 0}}}, "about_the_shells": "No symmetry was imposed on the runs. The approximate point group has those of the crystal's operations that keep the nearby atoms within 0.07 Å (0.2 Å in a flexible network, if its bonds match), and the main spins and their couplings within 15%, in HSE06 or on a mesh if one was run. Spins and tensors are averaged over it, since the supercell and its k-point often have less symmetry than the defect. Where they split like nuclei by more than that, the group found is too low. A shell is the nuclei of one element that lie about as far from the defect's middle and whose principal values match within about 5% of the largest, by symmetry or by chance. Its values are their mean, and its place, neighbours and axis are those of one of them. Only the defect's own atoms, those with the most spin and the most strongly coupled are given, and none that lies nearly as close to the defect's image in the next cell. The values are for one frozen structure, whose spin can be gathered on fewer atoms than ESR finds. A real centre that hops or tunnels between like distortions shows their average, and one on another of the host's sites may differ.", "approximate_point_group": "C1", "shells": [{"nucleus": "¹⁴N", "count": 1, "role": "the defect's own and the one with the most spin in HSE06", "place_Å": "-0.56 1.15 -0.43", "neighbours": "1 O at 1.38 Å, 1 Hf at 2.17 Å, 1 Zr at 2.19 Å and 1 Sr at 2.70 Å", "spin_on_each_atom": {"HSE06": 0.748, "DD-PBE0": 0.738, "r²SCAN": 0.732, "PBEsol": 0.67}, "spin_in_its_sphere_in_HSE06": {"s": 0.019, "p": 0.506}, "isotropic_a_MHz": {"HSE06": 28.2, "DD-PBE0": 25.9, "r²SCAN": 51.1, "PBEsol": 17.4}, "core's_part_of_a_in_HSE06_MHz": -39.3, "axial_b_MHz": {"HSE06": 39.3, "DD-PBE0": 38.8, "r²SCAN": 39.4, "PBEsol": 34.7}, "principal_values_in_HSE06_MHz": [107, -12.3, -9.83], "axis_of_b_in_HSE06": "0.68 0.31 0.67", "quadrupole_coupling_eQVzz/h_MHz": {"HSE06": -6.63, "DD-PBE0": -6.58, "r²SCAN": -6.6, "PBEsol": -6.08}, "η_in_HSE06": 0.6}, {"nucleus": "⁸⁷Sr", "count": 1, "role": "the defect's own", "place_Å": "0.56 -1.15 0.43", "from_the_nearest_atom_with_the_most_spin_Å": 2.7, "neighbours": "7 O at 2.34 to 2.93 Å and 1 N at 2.70 Å", "spin_on_each_atom": {"HSE06": 0.002, "DD-PBE0": 0.002, "r²SCAN": 0.001, "PBEsol": 0.003}, "spin_in_its_sphere_in_HSE06": {"d": 0.001}, "isotropic_a_MHz": {"HSE06": 0.71, "DD-PBE0": 0.64, "r²SCAN": 0.96, "PBEsol": 0.23}, "axial_b_MHz": {"HSE06": -0.32, "DD-PBE0": -0.32, "r²SCAN": -0.35, "PBEsol": -0.28}, "principal_values_in_HSE06_MHz": [1.14, 0.92, 0.07], "axis_of_b_in_HSE06": "0.05 0.95 0.31", "quadrupole_coupling_eQVzz/h_MHz": {"HSE06": 81.6, "DD-PBE0": 81.5, "r²SCAN": 82.0, "PBEsol": 78.5}, "η_in_HSE06": 0.85}, {"nucleus": "¹⁷O", "count": 1, "place_Å": "-0.77 2.46 -0.82", "from_the_nearest_atom_with_the_most_spin_Å": 1.38, "neighbours": "1 N at 1.38 Å, 2 Zr at 2.26 to 2.35 Å and 2 Hf at 2.37 to 2.64 Å", "spin_on_each_atom": {"HSE06": 0.15, "DD-PBE0": 0.153, "r²SCAN": 0.15, "PBEsol": 0.162}, "spin_in_its_sphere_in_HSE06": {"s": 0.002, "p": 0.114}, "isotropic_a_MHz": {"HSE06": -15.0, "DD-PBE0": -13.4, "r²SCAN": -26.0, "PBEsol": -6.34}, "core's_part_of_a_in_HSE06_MHz": 21.0, "axial_b_MHz": {"HSE06": -27.5, "DD-PBE0": -27.6, "r²SCAN": -26.5, "PBEsol": -27.6}, "principal_values_in_HSE06_MHz": [-69.9, 14.4, 10.6], "axis_of_b_in_HSE06": "0.67 0.35 0.65", "quadrupole_coupling_eQVzz/h_MHz": {"HSE06": -11.5, "DD-PBE0": -11.4, "r²SCAN": -11.5, "PBEsol": -10.6}, "η_in_HSE06": 0.47}, {"nucleus": "¹⁷O", "count": 1, "place_Å": "-1.31 0.31 -2.86", "from_the_nearest_atom_with_the_most_spin_Å": 2.68, "neighbours": "2 Zr at 2.06 to 2.18 Å and 1 Hf at 2.13 Å", "spin_on_each_atom": {"HSE06": 0.027, "DD-PBE0": 0.028, "r²SCAN": 0.031, "PBEsol": 0.037}, "spin_in_its_sphere_in_HSE06": {"s": 0.001, "p": 0.023}, "isotropic_a_MHz": {"HSE06": -10.8, "DD-PBE0": -10.5, "r²SCAN": -12.5, "PBEsol": -9.45}, "core's_part_of_a_in_HSE06_MHz": 3.66, "axial_b_MHz": {"HSE06": -4.81, "DD-PBE0": -4.93, "r²SCAN": -5.43, "PBEsol": -5.92}, "principal_values_in_HSE06_MHz": [-20.4, -6.03, -5.88], "axis_of_b_in_HSE06": "0.16 0.22 0.96", "quadrupole_coupling_eQVzz/h_MHz": {"HSE06": 2.32, "DD-PBE0": 2.27, "r²SCAN": 2.15, "PBEsol": 2.02}, "η_in_HSE06": 0.33}, {"nucleus": "¹⁷⁷Hf", "count": 1, "place_Å": "-2.34 1.11 0.82", "from_the_nearest_atom_with_the_most_spin_Å": 2.17, "neighbours": "7 O at 1.99 to 2.64 Å and 1 N at 2.17 Å", "spin_on_each_atom": {"HSE06": -0.003, "DD-PBE0": -0.003, "r²SCAN": -0.004, "PBEsol": -0.001}, "spin_in_its_sphere_in_HSE06": {"d": -0.005}, "isotropic_a_MHz": {"HSE06": -15.2, "DD-PBE0": -14.7, "r²SCAN": -17.1, "PBEsol": -13.5}, "axial_b_MHz": {"HSE06": 0.89, "DD-PBE0": 0.9, "r²SCAN": 0.88, "PBEsol": 0.91}, "principal_values_in_HSE06_MHz": [-16.7, -15.5, -13.4], "axis_of_b_in_HSE06": "-0.05 -0.13 0.99"}, {"nucleus": "¹⁷O", "count": 1, "place_Å": "-2.76 -0.45 -0.35", "from_the_nearest_atom_with_the_most_spin_Å": 2.72, "neighbours": "2 Hf at 1.99 to 2.18 Å and 1 Zr at 2.12 Å", "spin_on_each_atom": {"HSE06": 0.018, "DD-PBE0": 0.019, "r²SCAN": 0.021, "PBEsol": 0.024}, "spin_in_its_sphere_in_HSE06": {"s": 0.001, "p": 0.015}, "isotropic_a_MHz": {"HSE06": -6.79, "DD-PBE0": -6.6, "r²SCAN": -7.85, "PBEsol": -5.74}, "core's_part_of_a_in_HSE06_MHz": 2.48, "axial_b_MHz": {"HSE06": -3.31, "DD-PBE0": -3.39, "r²SCAN": -3.72, "PBEsol": -3.95}, "principal_values_in_HSE06_MHz": [-13.4, -3.53, -3.43], "axis_of_b_in_HSE06": "0.84 0.46 -0.29", "quadrupole_coupling_eQVzz/h_MHz": {"HSE06": 0.95, "DD-PBE0": 0.93, "r²SCAN": 0.86, "PBEsol": 0.84}, "η_in_HSE06": 0.65}, {"nucleus": "¹⁷⁷Hf", "count": 1, "place_Å": "0.77 3.67 0.50", "from_the_nearest_atom_with_the_most_spin_Å": 3.0, "neighbours": "7 O at 2.03 to 2.37 Å", "spin_on_each_atom": {"HSE06": 0.008, "DD-PBE0": 0.008, "r²SCAN": 0.009, "PBEsol": 0.011}, "spin_in_its_sphere_in_HSE06": {"p": 0.001, "d": 0.006}, "isotropic_a_MHz": {"HSE06": 10.1, "DD-PBE0": 10.4, "r²SCAN": 10.8, "PBEsol": 12.0}, "axial_b_MHz": {"HSE06": 1.59, "DD-PBE0": 1.66, "r²SCAN": 1.6, "PBEsol": 1.98}, "principal_values_in_HSE06_MHz": [13.3, 8.61, 8.35], "axis_of_b_in_HSE06": "0.60 0.35 0.72"}, {"nucleus": "⁹¹Zr", "count": 1, "place_Å": "0.51 1.37 -2.32", "from_the_nearest_atom_with_the_most_spin_Å": 2.19, "neighbours": "6 O at 1.99 to 2.26 Å and 1 N at 2.19 Å", "spin_on_each_atom": {"HSE06": -0.01, "DD-PBE0": -0.009, "r²SCAN": -0.011, "PBEsol": -0.008}, "spin_in_its_sphere_in_HSE06": {"s": -0.002, "p": -0.001, "d": -0.008}, "isotropic_a_MHz": {"HSE06": 8.62, "DD-PBE0": 8.11, "r²SCAN": 9.27, "PBEsol": 7.46}, "axial_b_MHz": {"HSE06": 0.56, "DD-PBE0": 0.55, "r²SCAN": 0.56, "PBEsol": 0.51}, "principal_values_in_HSE06_MHz": [9.75, 8.33, 7.8], "axis_of_b_in_HSE06": "-0.22 0.79 -0.57", "quadrupole_coupling_eQVzz/h_MHz": {"HSE06": -35.3, "DD-PBE0": -35.2, "r²SCAN": -35.4, "PBEsol": -34.3}, "η_in_HSE06": 0.38}], "agreement_between_methods": {"about": "Each is against HSE06. The overlap is 1 − Σ|s − s′|/Σ(|s| + |s′|) over all atoms, and is 1 where their spins are the same. The counts and the mean are over the shells above that have a principal value of 5 MHz or more in HSE06, and the mean is of the changes' sizes, in the principal value whose axis lies nearest to that of HSE06's largest. DD-PBE0 has nearly HSE06's share of exact exchange in this host, so their agreement is little test.", "DD-PBE0": {"overlap_of_the_atoms'_spins": 0.99, "shells_with_the_same_sign_of_a": "7 of 7", "same_strongest_shell": true, "mean_change_in_the_largest_principal_value_percent": 3}, "r²SCAN": {"overlap_of_the_atoms'_spins": 0.98, "shells_with_the_same_sign_of_a": "7 of 7", "same_strongest_shell": true, "mean_change_in_the_largest_principal_value_percent": 12}, "PBEsol": {"overlap_of_the_atoms'_spins": 0.92, "shells_with_the_same_sign_of_a": "7 of 7", "same_strongest_shell": true, "mean_change_in_the_largest_principal_value_percent": 12}}, "host_crystal": {"space_group": "Pc", "primitive_cell_Å": ["0.0000 5.0511 0.0000", "-0.0077 0.0000 5.0781", "5.2654 0.0000 -0.0080"], "supercell_matrix": [[-2, 1, -1], [1, -2, -1], [-1, -2, 1]], "nearest_image_Å": 12.5}, "run_times": ["a rough start in PBEsol or PBEsol+U, an HSE06 relaxation, and the couplings in HSE06 and then in the three other methods, in VASP (144 atoms): 10,152 s on 16 vCPUs (Intel Xeon)."]}